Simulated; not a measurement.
{"formula": "Mg4AuGa3", "space_group": "P4/mmm", "property": "orbital make-up of the electronic states", "method": {"name": "r²SCAN, with Löwdin's projections of the states", "program": "our DFT code", "known_error": "In our tests on 61 crystals, our DFT code and VASP agreed within 0.05 eV on a centre and 1 point on a share nine times in ten, but another choice of orbitals often changes a share by 10 to 60% of itself, and typically moves a centre by 0.1 eV, or by 0.3 for an early metal's d and 0.7 for a metal's p."}, "notes": ["Our DFT code projects the states on free atoms' orbitals, made orthogonal by Löwdin's method, and our own script averages over energy, so counts and shares are approximate.", "A shell's centre is the mean energy of the middle 80% of its filled states, over all its element's atoms, and its marks are the means around their 10% and 90% points. Its count includes its share of the bonds, so a formally empty shell has one too.", "Energies are from the Fermi level, and states are counted down to −12 eV, or −17 for Ga 4s and Ga 4p. A shell may have gaps between its marks, so its centre is a mean and needn't be a level. Weight in a distant band can pull a mark far out, and the centre too.", "Densities of states are of both spins, and are converged to about 5%, except beside narrow peaks and in dips. Those at the Fermi level are averaged over about 0.1 eV, so beside a steep edge they take in its tail.", "The rest of the states lies in shells that aren't named, such as most elements' outer s, or in no orbital, as between the atoms. Most metals' empty p shells aren't projected on, so their neighbours' counts and shares take in part of that weight.", "These states are calculated without spin–orbit coupling, which would split Au 5d."], "structure": {"cell": {"a": 4.59, "c": 6.927}, "sites": [["Mg", "4i", 0, 0.5, 0.2432], ["Au", "1a", 0, 0, 0], ["Ga", "1b", 0, 0, 0.5], ["Ga", "1c", 0.5, 0.5, 0], ["Ga", "1d", 0.5, 0.5, 0.5]], "relaxed_in": "r²SCAN", "starting_structure": "a calculated one from the Alexandria database"}, "values": {"filled_shells": {"Au 5d": {"electrons_per_atom": 9.8, "centre_eV": -5.16, "lower_mark_eV": -5.7, "upper_mark_eV": -4.1}, "Ga 4s": {"electrons_per_atom": 1.6, "centre_eV": -6.02, "lower_mark_eV": -8.8, "upper_mark_eV": -1.5}, "Ga 4p": {"electrons_per_atom": 2.9, "centre_eV": -2.99, "lower_mark_eV": -6.8, "upper_mark_eV": -0.6}}, "states_at_the_fermi_level_per_eV_per_atom": 0.29, "mean_states_per_eV_per_atom_in_ranges_from_the_fermi_level": {"−1.5 to 0 eV": 0.33, "−0.3 to 0 eV": 0.34, "0 to 0.3 eV": 0.27, "0 to 1.5 eV": 0.29}, "shares_at_the_fermi_level_percent": {"Ga 4p": 57, "Ga 4s": 12, "Au 5d": 3, "the rest": 28}, "states_at_the_fermi_level_per_eV_per_atom_of_its_element": {"Au 5d": 0.062, "Ga 4s": 0.095, "Ga 4p": 0.44}}, "ground_state": {"method": "r²SCAN", "program": "our DFT code", "energy_above_hull_meV_per_atom": 48, "magnetic_order": "none"}, "notes_on_the_results": {"notes": ["Within 1.5 eV of the Fermi level the density of states, per eV and atom and averaged over about 0.1 eV, is highest (0.36) at the upper end of that range. Within 1.5 eV of the Fermi level it is lowest (0.22) at +0.40 eV."]}, "run_times": {"this_property": ["Our DFT code, r²SCAN single point with density of states (8 atoms, 320 k-points, 1,960-point k-mesh for the density of states): 11 s on 16 vCPUs (AMD EPYC)."]}}